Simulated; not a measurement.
{"formula": "CaTiO3", "space_group": "P2_1/c", "property": "phonon spectrum", "method": {"name": "harmonic phonons by finite displacements in r²SCAN", "program": "The DFT code for the forces and phonopy 4.13 for the interpolation, with our own scripts for the force constants and sums", "known_error": "In our tests of r²SCAN on insulators without moments, the highest optical frequency at Γ, without any longitudinal shift, was typically 1.3% from the measured one (91 crystals) and the entropy at 298 K 1.2% (62), with nine in ten within about 6 and 4%, but one soft polar mode was 30% too low."}, "notes": ["The force constants are from frozen waves at 8 distinct wavevectors, on a superlattice that is at least 12 Å across.", "The LO–TO splitting is from Born charges and ε∞ found by perturbation theory with r²SCAN.", "The optical frequencies at Γ are without the shift of the longitudinal modes.", "The sums over the modes are given whether or not the crystal survives to each temperature, and leave out anharmonicity and thermal expansion.", "An instability between the calculated wavevectors could be missed, as could a weak one to a uniform strain.", "The Debye temperature is that of a Debye spectrum with the same mean frequency, and can lie far from the usual one, which rests on the sound waves.", "The dispersion's lines are in the reciprocal axes of the conventional cell, and run from Γ up to the wave that doubles the primitive cell. A point with * is interpolated, which is least sure for the lowest branches, and can make a real mode imaginary. At ζ = 0 the longitudinal modes have their shift for that direction.", "Wavevectors q are in the reciprocal axes of the conventional cell.", "The remaining notes are on the crystal's structure and ground state.", "In a wide-gap oxide of Ti, V, Nb, Ta, Mo or W, the gap in r²SCAN is typically 0 to 15% below the measured edge of absorption, by our tests."], "structure": {"cell": {"a": 6.336, "b": 6.02, "c": 7.877, "beta": 121.11}, "sites": [["Ca", "4e", 0.0985, 0.0967, 0.3451], ["Ti", "4e", 0.4033, 0.6272, 0.6082], ["O", "4e", 0.1033, 0.7375, 0.9935], ["O", "4e", 0.2871, 0.0679, 0.89], ["O", "4e", 0.443, 0.0525, 0.305]], "relaxed_in": "r²SCAN", "starting_structure": "a calculated one from the Open Quantum Materials Database"}, "values": {"has_imaginary_modes": false, "highest_frequency_cm-1": 832, "optical_frequencies_at_gamma_cm-1": [107, 108, 120, 125, 146, 157, 157, 175, 194, 199, 213, 217, 223, 237, 239, 254, 255, 255, 266, 269, 278, 279, 285, 290, 297, 310, 312, 314, 325, 339, 351, 356, 366, 376, 394, 399, 417, 420, 421, 436, 454, 509, 524, 528, 551, 558, 564, 625, 656, 658, 660, 679, 707, 743, 753, 791, 819], "highest_longitudinal_frequency_at_gamma_cm-1": 832, "frequencies_at_zone_boundary_cm-1": {"q = (0, 0, 1/2)": [62, 62, 94, 94, 122, 122, 140, 140, 156, 156, 186, 186, 209, 209, 223, 223, 227, 227, 248, 248, 268, 268, 275, 275, 283, 283, 310, 310, 323, 323, 336, 336, 343, 343, 362, 362, 373, 373, 410, 410, 427, 427, 439, 439, 516, 516, 540, 540, 580, 580, 649, 649, 662, 662, 726, 726, 756, 756, 823, 823], "q = (1/2, 0, 1/2)": [69, 69, 97, 97, 131, 131, 149, 149, 161, 161, 180, 180, 198, 198, 213, 213, 237, 237, 249, 249, 259, 259, 271, 271, 285, 285, 295, 295, 317, 317, 326, 326, 336, 336, 340, 340, 377, 377, 403, 403, 442, 442, 447, 447, 514, 514, 539, 539, 618, 618, 645, 645, 685, 685, 711, 711, 755, 755, 817, 817], "q = (1/2, 1/2, 0)": [85, 85, 102, 102, 135, 135, 147, 147, 160, 160, 170, 170, 196, 196, 225, 225, 227, 227, 245, 245, 260, 260, 264, 264, 278, 278, 293, 293, 313, 313, 330, 330, 345, 345, 363, 363, 377, 377, 400, 400, 425, 425, 449, 449, 515, 515, 540, 540, 596, 596, 651, 651, 677, 677, 710, 710, 787, 787, 801, 801], "q = (0, 1/2, 0)": [85, 85, 110, 110, 119, 119, 153, 153, 165, 165, 180, 180, 191, 191, 211, 211, 231, 231, 239, 239, 249, 249, 263, 263, 284, 284, 287, 287, 321, 321, 328, 328, 358, 358, 366, 366, 392, 392, 406, 406, 424, 424, 452, 452, 516, 516, 536, 536, 604, 604, 640, 640, 664, 664, 719, 719, 790, 790, 802, 802], "q = (0, 1/2, 1/2)": [88, 88, 89, 89, 130, 130, 155, 155, 173, 173, 173, 173, 204, 204, 219, 219, 230, 230, 236, 236, 244, 244, 263, 263, 292, 292, 298, 298, 314, 314, 331, 331, 338, 338, 362, 362, 386, 386, 413, 413, 438, 438, 467, 467, 522, 522, 528, 528, 580, 580, 637, 637, 667, 667, 717, 717, 781, 781, 807, 807], "q = (1/2, 0, 0)": [90, 91, 103, 118, 120, 135, 144, 149, 156, 160, 173, 180, 186, 199, 204, 206, 235, 237, 242, 254, 261, 268, 269, 273, 291, 293, 307, 312, 316, 319, 329, 333, 335, 336, 345, 349, 376, 382, 394, 408, 410, 416, 452, 471, 510, 522, 527, 531, 591, 638, 640, 652, 655, 697, 698, 732, 766, 767, 797, 826], "q = (1/2, 1/2, 1/2)": [107, 107, 134, 134, 136, 136, 157, 157, 163, 163, 180, 180, 183, 183, 205, 205, 206, 206, 245, 245, 249, 249, 265, 265, 276, 276, 287, 287, 323, 323, 325, 325, 338, 338, 355, 355, 384, 384, 393, 393, 445, 445, 446, 446, 516, 516, 538, 538, 614, 614, 649, 649, 669, 669, 709, 709, 796, 796, 797, 797]}, "dispersion_cm-1": {"(ζ, 0, 0)": {"ζ = 0": [0, 0, 0, 107, 108, 120, 125, 146, 157, 164, 175, 194, 200, 213, 217, 223, 237, 247, 255, 255, 266, 269, 277, 278, 279, 285, 290, 306, 310, 314, 325, 331, 339, 351, 356, 366, 376, 395, 399, 417, 420, 421, 436, 454, 509, 524, 551, 558, 564, 592, 625, 656, 658, 679, 707, 743, 753, 791, 802, 819], "ζ = 1/4*": [53, 62, 95, 96, 123, 125, 126, 147, 152, 161, 183, 187, 188, 204, 214, 216, 235, 235, 256, 257, 259, 265, 272, 277, 281, 298, 304, 306, 312, 317, 324, 326, 340, 340, 356, 366, 377, 377, 395, 415, 420, 422, 449, 454, 510, 522, 540, 543, 586, 590, 644, 656, 666, 687, 696, 745, 750, 787, 797, 822], "ζ = 1/2": [90, 91, 103, 118, 120, 135, 144, 149, 156, 160, 173, 180, 186, 199, 204, 206, 235, 237, 242, 254, 261, 268, 269, 273, 291, 293, 307, 312, 316, 319, 329, 333, 335, 336, 345, 349, 376, 382, 394, 408, 410, 416, 452, 471, 510, 522, 527, 531, 591, 638, 640, 652, 655, 697, 698, 732, 766, 767, 797, 826]}, "(0, ζ, 0)": {"ζ = 0": [0, 0, 0, 108, 111, 120, 127, 146, 157, 157, 175, 198, 199, 213, 217, 224, 237, 239, 254, 255, 255, 266, 269, 278, 284, 290, 295, 297, 312, 314, 325, 339, 351, 356, 364, 366, 376, 395, 399, 420, 421, 421, 437, 454, 509, 524, 528, 556, 564, 618, 625, 656, 660, 679, 707, 743, 749, 791, 813, 819], "ζ = 1/4*": [48, 60, 96, 98, 124, 129, 132, 148, 150, 160, 181, 181, 194, 200, 216, 228, 232, 236, 238, 248, 251, 260, 265, 276, 280, 293, 298, 299, 307, 317, 321, 337, 352, 352, 366, 372, 381, 393, 408, 413, 420, 425, 443, 453, 513, 521, 531, 547, 576, 618, 634, 651, 666, 666, 707, 736, 764, 795, 810, 811], "ζ = 1/2": [85, 85, 110, 110, 119, 119, 153, 153, 165, 165, 180, 180, 191, 191, 211, 211, 231, 231, 239, 239, 249, 249, 263, 263, 284, 284, 287, 287, 321, 321, 328, 328, 358, 358, 366, 366, 392, 392, 406, 406, 424, 424, 452, 452, 516, 516, 536, 536, 604, 604, 640, 640, 664, 664, 719, 719, 790, 790, 802, 802]}, "(0, 0, ζ)": {"ζ = 0": [0, 0, 0, 107, 108, 120, 125, 146, 157, 171, 175, 194, 200, 213, 217, 223, 237, 253, 255, 255, 266, 269, 278, 279, 285, 290, 295, 310, 311, 314, 321, 325, 339, 351, 363, 366, 376, 395, 399, 417, 420, 431, 436, 454, 509, 524, 529, 551, 558, 608, 625, 656, 658, 679, 707, 743, 752, 753, 819, 831], "ζ = 1/4*": [42, 45, 67, 94, 112, 123, 136, 150, 154, 155, 180, 188, 209, 213, 223, 226, 236, 238, 243, 250, 262, 267, 275, 283, 283, 297, 302, 309, 313, 317, 331, 332, 340, 346, 358, 367, 372, 387, 409, 417, 417, 432, 432, 450, 512, 521, 531, 552, 563, 597, 636, 649, 663, 673, 713, 738, 754, 755, 820, 829], "ζ = 1/2": [62, 62, 94, 94, 122, 122, 140, 140, 156, 156, 186, 186, 209, 209, 223, 223, 227, 227, 248, 248, 268, 268, 275, 275, 283, 283, 310, 310, 323, 323, 336, 336, 343, 343, 362, 362, 373, 373, 410, 410, 427, 427, 439, 439, 516, 516, 540, 540, 580, 580, 649, 649, 662, 662, 726, 726, 756, 756, 823, 823]}}, "density_of_states": {"bin_width_cm-1": 50, "percent_of_modes": [0, 4, 8, 10, 11, 12, 11, 7, 8, 1, 6, 2, 3, 5, 3, 3, 3]}, "mean_frequency_cm-1": 369, "mean_frequency_by_element_cm-1": {"Ca": 219, "Ti": 352, "O": 425}, "debye_temperature_of_the_mean_frequency_K": 708, "widest_gap_cm-1": 37, "branch_groups": [{"branches": 44, "range_cm-1": [0, 471], "kinetic_energy_percent": {"O": 53, "Ca": 27, "Ti": 20}}, {"branches": 16, "range_cm-1": [508, 832], "kinetic_energy_percent": {"O": 80, "Ti": 19}}], "zero_point_energy_meV_per_atom": 68.6, "vibrational_free_energy_meV_per_atom": {"50 K": 69, "100 K": 67, "200 K": 59, "298 K": 44, "600 K": -38, "1000 K": -203}, "vibrational_entropy_J_per_K_mol_atoms": {"50 K": 0.9, "100 K": 3.9, "200 K": 11.5, "298 K": 18.3, "600 K": 33.2, "1000 K": 45.3}, "isochoric_heat_capacity_J_per_K_mol_atoms": {"50 K": 2.2, "100 K": 7.3, "200 K": 14.9, "298 K": 18.9, "600 K": 23.0, "1000 K": 24.2}, "isochoric_specific_heat_at_298_K_J_per_g_K": 0.694, "mean_on_site_force_constant_N_per_m": {"Ca": 135, "Ti": 469, "O": 208}, "rms_displacement_along_one_axis_at_298_K_Å": {"Ca": 0.088, "Ti": 0.069, "O": 0.09}, "rms_displacement_along_one_axis_at_0_K_Å": {"Ca": 0.049, "Ti": 0.039, "O": 0.058}, "rms_displacement_by_axis_at_298_K_Å": {"Ca": {"a": 0.082, "b": 0.075, "c": 0.101}, "Ti": {"a": 0.067, "b": 0.067, "c": 0.068}, "O": {"a": 0.083, "b": 0.088, "c": 0.096}}}, "measured": ["Measured on CaTiO3 (perovskite, Pnma): Debye temperature 750 K (from elastic constants, from room-temperature mean sound velocity).", "Measured on CaTiO3 (Pnma): heat capacity 97.6 J/(mol K) (298 K).", "Measured on CaTiO3 (α): heat capacity 97.65 J/(mol K) (298 K).", "Measured on CaTiO3 (Pnma): heat capacity 97.65 J/(mol K) (298 K).", "Measured on CaTiO3 (perovskite, Pnma): standard entropy 93.63 J/(mol K), or 18.73 J/(K·mol of atoms) (298 K).", "Measured on CaTiO3 (Pnma): standard entropy 93.7 J/(mol K) (298 K).", "Measured on CaTiO3 (perovskite, Pnma): standard entropy 22.4 cal/(mol K) (298.15 K)."], "ground_state": {"method": "r²SCAN", "program": "dft", "energy_above_hull_meV_per_atom": 93, "magnetic_order": "none"}, "notes_on_the_results": {"notes": ["The zone's boundary is listed only where a wave doubles the cell. The softest mode there has 39% of its kinetic energy on O, 34% on Ca and 27% on Ti. O moves furthest.", "The remaining notes are on the crystal's structure and ground state.", "The crystal lies 93 meV per atom above another structure of this formula, a measured one (COD 1567488) in space group Pnma."]}, "run_times": {"this_property": ["r²SCAN single point, 33 runs (20 atoms, 48 k-points): 24 to 43 s each on 4 vCPUs (Intel Xeon), summing to 20 min.", "r²SCAN single point, 106 runs (40 atoms, 24 k-points): 9 to 36 s each on 16 vCPUs, summing to 42 min.", "r²SCAN DFPT permittivity and Born charges with their ground state (20 atoms, 36 k-points, further k-points of its own for the field's response): 8 s on 16 vCPUs (AMD EPYC).", "phonopy, phonon spectrum and thermal properties from given force constants (20 atoms): 6 s on 4 vCPUs (AMD EPYC).", "phonopy, phonon density of states from given force constants (20 atoms): 3 s on 4 vCPUs (AMD EPYC).", "phonopy, phonon dispersion from given force constants (20 atoms): 1 s on 4 vCPUs (AMD EPYC).", "Together these used 13 vCPU-hours."]}}